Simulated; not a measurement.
{"formula": "InAlF4", "space_group": "C2/m", "property": "orbital make-up of the electronic states", "method": {"name": "r²SCAN+rVV10, with Löwdin's projections of the states", "program": "our DFT code", "known_error": "In our tests on 61 crystals, our DFT code and VASP agreed within 0.05 eV on a centre and 1 point on a share nine times in ten, but another choice of orbitals often changes a share by 10 to 60% of itself, and typically moves a centre by 0.1 eV, or by 0.3 for an early metal's d and 0.7 for a metal's p."}, "notes": ["Our DFT code projects the states on free atoms' orbitals, made orthogonal by Löwdin's method, and our own script averages over energy, so counts and shares are approximate.", "A shell's centre is the mean energy of the middle 80% of its filled states, over all its element's atoms, and its marks are the means around their 10% and 90% points. Its count includes its share of the bonds, so a formally empty shell has one too.", "What a shell has below the lowest energy that is counted, as in the 2s bands of N, O and F, is left out, so its count can be short.", "Energies are from the valence-band top, and states are counted down to −12 eV, or −17 for In 5s. A shell may have gaps between its marks, so its centre is a mean and needn't be a level. Weight in a distant band can pull a mark far out, and the centre too.", "The shares of the highest filled and the lowest empty state are means over any states that are degenerate with them. Those within 0.3 eV can differ, since a flatter band nearby can outweigh that state.", "The rest of the states lies in shells that aren't named, such as most elements' outer s, or in no orbital, as between the atoms.", "These states are calculated without spin–orbit coupling, which would split In 5p.", "The remaining notes are on the crystal's structure and ground state.", "The gap of a halide in r²SCAN+rVV10 is typically 25 to 35% too narrow, by our tests."], "caution": "The crystal's structure or ground state is in some doubt; see the notes after the results.", "structure": {"cell": {"a": 12.509, "b": 5.609, "c": 5.154, "beta": 97.31}, "sites": [["In", "4i", 0.2346, 0, 0.6956], ["Al", "4g", 0, 0.2503, 0], ["F", "4i", 0.0127, 0, 0.2327], ["F", "4i", 0.4836, 0, 0.7671], ["F", "8j", 0.1413, 0.2505, 0.9923]], "relaxed_in": "r²SCAN+rVV10", "starting_structure": "a calculated one from the Alexandria database"}, "values": {"filled_shells": {"In 5s": {"electrons_per_atom": 1.6, "centre_eV": -2.61, "lower_mark_eV": -7.2, "upper_mark_eV": -0.6}, "In 5p": {"electrons_per_atom": 0.6, "centre_eV": -4.26, "lower_mark_eV": -7.5, "upper_mark_eV": -1.3}, "Al 3p": {"electrons_per_atom": 0.5, "centre_eV": -7.67, "lower_mark_eV": -8.4, "upper_mark_eV": -5.5}, "F 2p": {"electrons_per_atom": 5.6, "centre_eV": -6.38, "lower_mark_eV": -8.4, "upper_mark_eV": -4.9}}, "shares_within_0.3_eV_of_the_valence_band_top_percent": {"In 5s": 79, "F 2p": 13, "In 5p": 6, "Al 3p": 1, "the rest": 1}, "shares_within_0.3_eV_of_the_conduction_band_bottom_percent": {"In 5p": 84, "F 2p": 4, "In 5s": 2, "Al 3p": 1, "the rest": 9}, "shares_of_the_highest_filled_state_percent": {"In 5s": 79, "F 2p": 14, "In 5p": 5, "Al 3p": 1, "the rest": 1}, "shares_of_the_lowest_empty_state_percent": {"In 5p": 84, "F 2p": 2, "the rest": 13}}, "ground_state": {"method": "r²SCAN+rVV10", "program": "our DFT code", "energy_above_hull_meV_per_atom": 76, "magnetic_order": "none"}, "notes_on_the_results": {"notes": ["The remaining notes are on the crystal's structure and ground state.", "The crystal's relaxation began in space group P-1 with 12 atoms in the primitive cell, and ended within 0.03 Å of the higher symmetry of space group C2/m.", "Another structure of this formula, one built by analogy with a form of TlAlF₄, in space group C2/c, lies 53 meV per atom below the crystal."]}, "run_times": {"this_property": ["Our DFT code, r²SCAN+rVV10 single point with density of states (12 atoms, 100 k-points, 1,089-point k-mesh for the density of states): 26 s on 16 vCPUs (AMD EPYC)."]}}